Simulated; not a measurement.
{"formula": "Y2Co2Zn", "space_group": "C2/c", "property": "magnetic moments under pressure", "method": {"name": "r²SCAN, from cells of slightly less and more volume with the shape and atoms relaxed, at 0 K", "program": "dft", "known_error": "In our tests of r²SCAN on three strongly magnetic metals, the net moment's fall with pressure was within 12% of the measured one in two of them, but three times too small in YFe₂, and in 29 crystals whose d ln m/d ln V was 1 or more, another meta-GGA found no magnetic order in half, and typically differed by a factor of two in the rest."}, "notes": ["The remaining notes are on the crystal's structure and ground state.", "r²SCAN puts the magnetic metals Cr, Fe and Co too low in energy beside many of their compounds, so one that has been made can seem unstable, most of all where that element is among its competing phases.", "r²SCAN can give a metal moments that are too large, or that the real one lacks, and can choose the wrong order."], "structure": {"cell": {"a": 9.495, "b": 5.38, "c": 7.509, "beta": 103.94}, "sites": [["Y", "8f", 0.1461, 0.1476, 0.1453], ["Co", "8f", 0.1478, 0.3481, 0.5056], ["Zn", "4e", 0, 0.628, 0.25]], "relaxed_in": "r²SCAN", "starting_structure": "a calculated one from the Alexandria database"}, "values": {"log_moment_slope_with_log_volume": 3.84, "hydrostatic_bulk_modulus_GPa": 69.3}, "ground_state": {"method": "r²SCAN", "program": "dft", "energy_above_hull_meV_per_atom": 86, "magnetic_order": "antiferromagnetic"}, "notes_on_the_results": {"notes": ["With 2% less and more volume (steps of 0.02 in ln V), and the shape and atoms relaxed, in the same magnetic order, the pressure changes by +1.46 and −1.32 GPa, which is a bulk modulus of 69.3 GPa. Each 1% of volume changes a by 0.50%, b by 0.43% and c by 0.05%, and the angles too.", "The integral of the spin density's size, which is 0.69 μB per atom, changes by −7.76% when squeezed and by +7.61% when stretched, so d ln m/d ln V is 3.84.", "The remaining notes are on the crystal's structure and ground state.", "Another structure of this formula, one from Alexandria in space group Immm, lies 31 meV per atom below the crystal."]}, "run_times": {"this_property": ["r²SCAN relaxation in a fixed cell, 9 runs (10 atoms, 486 k-points, spin-polarised): from 51 s (2 steps) to 2.0 min (4 steps) on 16 vCPUs, summing to 12 min."]}}